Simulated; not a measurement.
{"formula": "ZrMn6Sn6", "space_group": "P6/mmm", "property": "surface energy and work function", "of": {"face": "(0 0 0 1)", "terminations": ["2 Sn, with Sn at 1.57 Å beneath it as cut", "Sn, with 3 Mn at 0.76 Å beneath it as cut"]}, "method": {"name": "r²SCAN on a slab", "program": "dft", "known_error": "In our r²SCAN tests on four faces of Fe and Ni, work functions were 0.25 to 1.0 eV too low, and Fe's mean surface energy matched measurement; other magnets' are untested."}, "notes": ["The slab was started in the crystal's magnetic order, and no other was tried at the face.", "The surface stress is rough: in our test on one face of a metal, it went from 0.8 to 1.9 N/m with the mesh and the thickness.", "The moments are sizes, for each element's outermost atoms, however deep those lie. Each is within a sphere whose radius is about 0.4 of its atom's shortest bond, so a change in that bond at the face changes the value by that alone.", "The cut breaks 26.1 Sn–Sn (3.13 to 3.57 Å) and 22.4 Mn–Sn (2.83 Å) bonds per nm², for the two new faces together.", "The slab's two sides differ, so its energy and stress are their means, and any pair of numbers is in the order of the terminations.", "The slab is bare and stoichiometric. A learned potential (PET-OMat) chose its cut and starting positions, from which r²SCAN relaxed it, with its middle held. A reconstruction may have been missed, and no other thickness was tried.", "The values leave out spin–orbit coupling.", "The remaining notes are on the crystal's structure and ground state.", "r²SCAN can give a metal moments that are too large, or that the real one lacks, and can choose the wrong order.", "r²SCAN's large moments on Mn made several metals' volumes over 5% too large in our tests."], "structure": {"cell": {"a": 5.562, "c": 9.138}, "sites": [["Zr", "1a", 0, 0, 0], ["Mn", "6i", 0.5, 0, 0.2453], ["Sn", "2c", "1/3", "2/3", 0], ["Sn", "2d", "1/3", "2/3", 0.5], ["Sn", "2e", 0, 0, 0.3286]], "relaxed_in": "r²SCAN", "starting_structure": "a calculated one from the Materials Project", "slab": {"atoms": 26, "thickness_A": 18.3, "surface_cell": {"a": 5.56, "b": 5.56, "gamma": 120.0}}}, "values": {"mean_surface_energy_J_per_m2": 0.82, "work_function_eV": [4.51, 4.6], "mean_tensile_surface_stress_averaged_over_directions_N_per_m": 1.2, "outer_atoms_move_out_from_slab_middle_A": [{"Sn": 0.14}, {"Sn": 0.06}], "moment_within_spheres_of_topmost_atoms_μB": [{"Mn": 3.8}, {"Mn": 3.99}], "their_moment_within_spheres_in_the_crystal_μB": [{"Mn": 3.63}, {"Mn": 3.63}]}, "ground_state": {"method": "r²SCAN", "program": "dft", "energy_above_hull_meV_per_atom": 7, "magnetic_order": "antiferromagnetic"}, "notes_on_the_results": {"notes": ["Another cut of this face gives 0.89 J/m²."]}, "run_times": {"this_property": ["The learned potential PET-OMat, first guess at the structure, which DFT may not use (26 atoms): 9 s on 4 vCPUs (Intel Xeon).", "The learned potential PET-OMat, screening and relaxations of candidate slabs, 3 runs (at most 96 atoms): from 65 s (1 face) to 2.2 min (5 faces) on 16 vCPUs (AMD EPYC), summing to 4.4 min.", "r²SCAN relaxation in a fixed cell (26 atoms, 49 k-points, spin-polarised, cell with vacuum, 4 steps): 74 s on 4 vCPUs (AMD EPYC 9R45).", "r²SCAN relaxation in a fixed cell, 3 runs (spin-polarised, cell with vacuum): from 8 s (52 atoms, 28 k-points, 5 steps) to 13 s (78 atoms, 14 k-points, 6 steps) on one H100 GPU, summing to 34 s.", "r²SCAN relaxation in a fixed cell (78 atoms, 14 k-points, spin-polarised, cell with vacuum, 5 steps): 5.3 min on 16 vCPUs (AMD EPYC).", "r²SCAN single point (26 atoms, 100 k-points, spin-polarised, cell with vacuum): 3.4 min on 4 vCPUs (Intel Xeon Platinum 8488C).", "r²SCAN single point, 4 runs (spin-polarised): from 5 s (26 atoms, 400 k-points) to 12 s (78 atoms, 30 k-points, cell with vacuum) on one H100 GPU, summing to 37 s.", "r²SCAN single point, 4 runs (spin-polarised): from 2.6 min (26 atoms, 480 k-points) to 5.3 min (52 atoms, 60 k-points, cell with vacuum) on 16 vCPUs, summing to 17 min.", "Together these used 7.4 vCPU-hours and 71 s of an H100.", "These runs were for 5 cuts of its faces together."]}}